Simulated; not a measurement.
{"property": "hyperfine couplings of a paramagnetic defect, as ESR and ENDOR would see them", "host": "zinc-blende GaAs", "formula": "GaAs", "defect": "Mn on a site of Ga", "symbol": "Mn_Ga", "charge": -1, "spin_S": "5/2", "method": "Every coupling is calculated by DFT, and not measured, in the plane-wave PAW program VASP 6.6.1 (a patched build), with the tensors as in Szász, Hornos, Marsman and Gali (Phys. Rev. B 88, 075202). Each is under its method's name: the screened hybrid HSE06; DD-PBE0, an unscreened hybrid with a share of 1/ε∞ = 0.086 of exact exchange (with ε∞ from r²SCAN in our DFT code); the meta-GGA r²SCAN; or the GGA PBEsol. With less exact exchange a trapped carrier tends to spread further. The cell has 216 sites, on r²SCAN's lattice from our DFT code, with one mean-value k-point, a cutoff of 400 eV and the PAW files As_GW, Ga_GW and Mn_pv. The starting structure and the spin came from an earlier search over sites, shapes and spins, in r²SCAN and HSE06 in our DFT code. HSE06 relaxed it at that spin, aiming at forces under 0.05 eV/Å. Each method was then made self-consistent at that one structure and spin, from HSE06's orbitals. To show the one k-point's error, which is probably smaller in the hybrids, PBEsol was also run on a 2×2×2 Monkhorst–Pack mesh. The contact term includes VASP's perturbative term for the core's polarisation at Mn, which VASP finds with a GGA's potential in every method. It leaves out the frozen core's polarisation at As and Ga. No quadrupole coupling is given for Ga, as the field gradient there depends too much on the PAW file or on spin–orbit coupling. No zero-field splitting is given, since this method can't give one for spins on heavier atoms or on separate anions. The calculation is scalar-relativistic, with no spin–orbit coupling, and so has no g shift and no orbital term. It has no vibrations either. Nuclear spins, moments and abundances are from EasySpin's table, after Stone (IAEA INDC(NDS)-0658 and 0650).", "lab_check": "For transition-metal guests' own nuclei, the method missed its check against 28 measured couplings: HSE06's median error in a coupling's size was 39%, with 8 within 30%. DD-PBE0's was 39%, r²SCAN's 51% and PBEsol's 48%. Even the 16 d³ and d⁵ ions of V to Fe, which have little orbital moment, were all too small in size in HSE06, by 30 to 57%. The 5 d⁷ and d⁸ ions of Co, Ni and Cu, whose orbital term is left out, were all too large, by 15 to 216%. For nuclei other than transition-metal guests' own, the method passed its check against 73 measured couplings of 45 centres: HSE06's median error in a coupling's size was 7%, with 65 within 30%. DD-PBE0's was 7%, r²SCAN's 10% and PBEsol's 19%. HSE06's median error in 16 measured quadrupole couplings' sizes was 8%, and 58 of 71 centres had the point group of their source's model. Signs weren't checked, and many of the measured values were read from abstracts or from others' tables. Another 8 measured centres have no finished calculation. This centre was among the measured ones, and HSE06's error in size was -57% for the coupling of Mn that it puts at 67.5 MHz.", "known_error": "In tests in HSE06 on a few centres, the largest coupling of the atom with the most spin changed by up to 7% in a cell twice as large (5 centres, in SiC, AlN, Si₃N₄ and HfO₂), by up to 3% with a higher cutoff and finer grids (9 centres), and by under 1% when relaxed further (10). In the first two of those tests, weaker couplings changed by up to 11% and 6%. All of those were at the Γ point. For five more centres in smaller cells of InGaZnO₄, In₂O₃ and ZnO, three of them at a mean-value point, the higher cutoff and finer grids changed none by over 4%. In narrower gaps the spin reaches further, and the errors are larger: for Se⁺ in Si, in PBEsol, 512 sites on a mesh changed the nearest Si's coupling by about 20%, and a weaker one by over a factor of two. Each PAW file was tested on a few small radicals or free ions, against all-electron X2C in PySCF in the same functional, with the coupling's operator by our own code. Each isotope below has VASP's error in a for the worst test with s-like spin, and for the worst with pure p or d spin, whose a comes from polarisation alone, where there was such a test. Those errors are percentages of the all-electron HSE06 value, and a positive one lies on the side away from zero. With p or d spin, much of r²SCAN's and PBEsol's difference from HSE06 in a is this error in the core's treatment, so b and the atoms' spins compare the functionals more fairly. The field gradients weren't tested in that way. Quadrupole couplings of B, Zn, Ga, Ge and In may be somewhat off. Searching 47 defects again, with three times the random moves, found a state that was over 0.1 eV lower at 5 of their 154 stable charges (3%), all in oxides.", "definitions": "Couplings are for H = S·A·I, with the state's whole spin S, and include the sign of the isotope's magnetic moment. The isotropic part a is the contact term. The axial part b is half of the dipolar principal value of largest size, so an axial tensor has a + 2b along its axis and a − b across it. At g = 2, 28.0 MHz splits a line by 1 mT. Vzz is the electric field gradient's principal value of largest size, and η is |Vxx − Vyy|/|Vzz|. In the methods other than HSE06, b and Vzz are from the principal values whose axes lie nearest to HSE06's. An atom's spin is the net spin, in electrons, of all the space that is nearer to it than to any other atom, so a vacancy's is shared among its neighbours. The parts by angular momentum are those within its PAW sphere, which misses much of a diffuse orbital and can take in some of a neighbour's. Places are in Å from the defect's middle. They and the axes are in the Cartesian frame of the primitive cell below. A small v is a vacancy.", "notes": ["Spin lies in the d shell of Mn. Except in high-spin d⁵ and octahedral d³, the missing orbital term can change its couplings by up to a factor of three, or even their sign."], "structure_in_HSE06": {"in_words": "One Mn lies on a 4-fold site of Ga, with 4 As at 2.51 Å.", "atoms_as_element_x_y_z_spin": ["Mn 0.00 0.00 0.00 4.71", "As -1.45 1.45 -1.45 0.01", "As 1.45 1.45 1.44 0.01", "As 1.45 -1.44 -1.45 0.01", "As -1.45 -1.45 1.45 0.01"]}, "spin_on_all_atoms_by_element": {"HSE06": {"As": 0.12, "Ga": 0.17, "Mn": 4.71}, "DD-PBE0": {"As": 0.24, "Ga": 0.22, "Mn": 4.54}, "r²SCAN": {"As": 0.21, "Ga": 0.21, "Mn": 4.58}, "PBEsol": {"As": 0.35, "Ga": 0.27, "Mn": 4.38}, "PBEsol on the mesh": {"As": 0.35, "Ga": 0.27, "Mn": 4.38}}, "isotopes": {"⁵⁵Mn": {"I": "5/2", "γ/2π_MHz/T": 10.529, "Q_barn": 0.33, "natural_abundance_percent": 100.0, "tests_on_radicals": {"with pure d spin": {"all_electron_a_in_HSE06_MHz": -291, "VASP's_error_percent": {"HSE06": -9, "r²SCAN": 13, "PBEsol": 0}}}}, "⁶⁹Ga": {"I": "3/2", "γ/2π_MHz/T": 10.248, "Q_barn": 0.171, "natural_abundance_percent": 60.108, "tests_on_radicals": {"with s-like spin": {"all_electron_a_in_HSE06_MHz": 1783, "VASP's_error_percent": {"HSE06": 1, "r²SCAN": -4, "PBEsol": 1}}, "with pure p spin": {"all_electron_a_in_HSE06_MHz": -310, "VASP's_error_percent": {"HSE06": 6, "r²SCAN": 39, "PBEsol": 2}}, "VASP's_error_in_b_in_HSE06_percent": 3}}, "⁷⁵As": {"I": "3/2", "γ/2π_MHz/T": 7.315, "Q_barn": 0.314, "natural_abundance_percent": 100.0, "tests_on_radicals": {"with s-like spin": {"all_electron_a_in_HSE06_MHz": 1127, "VASP's_error_percent": {"HSE06": 2, "r²SCAN": -3, "PBEsol": 3}}, "with pure p spin": {"all_electron_a_in_HSE06_MHz": -25.0, "VASP's_error_percent": {"HSE06": 43, "r²SCAN": 218, "PBEsol": -30}}, "VASP's_error_in_b_in_HSE06_percent": 1}}}, "about_the_shells": "No symmetry was imposed on the runs. The approximate point group has those of the crystal's operations that keep the nearby atoms within 0.07 Å (0.2 Å in a flexible network, if its bonds match), and the main spins and their couplings within 15%, in HSE06 or on a mesh if one was run. Spins and tensors are averaged over it, since the supercell and its k-point often have less symmetry than the defect. Where they split like nuclei by more than that, the group found is too low. A shell is the nuclei of one element that lie about as far from the defect's middle and whose principal values match within about 5% of the largest, by symmetry or by chance. Its values are their mean, and its place, neighbours and axis are those of one of them. Only the defect's own atoms, those with the most spin and the most strongly coupled are given, and none that lies nearly as close to the defect's image in the next cell. The values are for one frozen structure, whose spin can be gathered on fewer atoms than ESR finds. A real centre that hops or tunnels between like distortions shows their average, and one on another of the host's sites may differ.", "approximate_point_group": "Td", "shells": [{"nucleus": "⁵⁵Mn", "count": 1, "role": "the defect's own and the one with the most spin in HSE06", "place_Å": "0.00 0.00 0.00", "neighbours": "4 As at 2.51 Å", "spin_on_each_atom": {"HSE06": 4.705, "DD-PBE0": 4.535, "r²SCAN": 4.577, "PBEsol": 4.38, "PBEsol on the mesh": 4.38}, "spin_in_its_sphere_in_HSE06": {"s": 0.039, "p": 0.066, "d": 4.281}, "isotropic_a_MHz": {"HSE06": -67.5, "DD-PBE0": -54.8, "r²SCAN": -20.7, "PBEsol": -46.3, "PBEsol on the mesh": -46.3}, "core's_part_of_a_in_HSE06_MHz": -224, "axial_b_MHz": {"HSE06": 0.0, "DD-PBE0": 0.0, "r²SCAN": 0.0, "PBEsol": 0.0, "PBEsol on the mesh": 0.0}, "principal_values_in_HSE06_MHz": [-67.5, -67.5, -67.5], "quadrupole_coupling_eQVzz/h_MHz": {"HSE06": 0.0, "DD-PBE0": 0.0, "r²SCAN": 0.0, "PBEsol": 0.0, "PBEsol on the mesh": 0.0}}, {"nucleus": "⁶⁹Ga", "count": 12, "place_Å": "2.84 -0.03 -2.84", "from_the_nearest_atom_with_the_most_spin_Å": 4.02, "neighbours": "4 As at 2.42 to 2.47 Å", "spin_on_each_atom": {"HSE06": 0.011, "DD-PBE0": 0.014, "r²SCAN": 0.014, "PBEsol": 0.017, "PBEsol on the mesh": 0.017}, "spin_in_its_sphere_in_HSE06": {"s": 0.004, "p": 0.005, "d": 0.001}, "isotropic_a_MHz": {"HSE06": 12.6, "DD-PBE0": 15.4, "r²SCAN": 15.5, "PBEsol": 17.7, "PBEsol on the mesh": 17.7}, "axial_b_MHz": {"HSE06": 0.57, "DD-PBE0": 0.63, "r²SCAN": 0.66, "PBEsol": 0.67, "PBEsol on the mesh": 0.67}, "principal_values_in_HSE06_MHz": [13.7, 12.1, 11.9], "axis_of_b_in_HSE06": "-0.61 -0.51 0.61"}, {"nucleus": "⁷⁵As", "count": 12, "place_Å": "4.27 -1.42 -4.27", "from_the_nearest_atom_with_the_most_spin_Å": 6.2, "neighbours": "4 Ga at 2.44 to 2.45 Å", "spin_on_each_atom": {"HSE06": 0.006, "DD-PBE0": 0.008, "r²SCAN": 0.008, "PBEsol": 0.01, "PBEsol on the mesh": 0.01}, "spin_in_its_sphere_in_HSE06": {"s": 0.001, "p": 0.003}, "isotropic_a_MHz": {"HSE06": 3.64, "DD-PBE0": 4.79, "r²SCAN": 4.86, "PBEsol": 5.93, "PBEsol on the mesh": 5.95}, "axial_b_MHz": {"HSE06": 0.41, "DD-PBE0": 0.55, "r²SCAN": 0.54, "PBEsol": 0.66, "PBEsol on the mesh": 0.66}, "principal_values_in_HSE06_MHz": [4.45, 3.28, 3.2], "axis_of_b_in_HSE06": "-0.61 0.51 0.61", "quadrupole_coupling_eQVzz/h_MHz": {"HSE06": -10.3, "DD-PBE0": -9.62, "r²SCAN": -9.83, "PBEsol": -8.78, "PBEsol on the mesh": -8.79}, "η_in_HSE06": 0.15}, {"nucleus": "⁷⁵As", "count": 4, "place_Å": "1.45 -1.44 -1.45", "from_the_nearest_atom_with_the_most_spin_Å": 2.51, "neighbours": "3 Ga at 2.42 Å and 1 Mn at 2.51 Å", "spin_on_each_atom": {"HSE06": 0.006, "DD-PBE0": 0.024, "r²SCAN": 0.017, "PBEsol": 0.038, "PBEsol on the mesh": 0.038}, "spin_in_its_sphere_in_HSE06": {"p": -0.018, "d": 0.005}, "isotropic_a_MHz": {"HSE06": 2.75, "DD-PBE0": 6.14, "r²SCAN": 7.54, "PBEsol": 5.4, "PBEsol on the mesh": 5.39}, "axial_b_MHz": {"HSE06": -1.1, "DD-PBE0": -0.4, "r²SCAN": -0.61, "PBEsol": 0.08, "PBEsol on the mesh": 0.08}, "principal_values_in_HSE06_MHz": [3.85, 3.85, 0.55], "axis_of_b_in_HSE06": "-0.58 0.58 0.58", "quadrupole_coupling_eQVzz/h_MHz": {"HSE06": -96.2, "DD-PBE0": -88.1, "r²SCAN": -90.8, "PBEsol": -81.1, "PBEsol on the mesh": -81.1}, "η_in_HSE06": 0.0}, {"nucleus": "⁶⁹Ga", "count": 12, "place_Å": "5.68 -5.67 0.00", "from_the_nearest_atom_with_the_most_spin_Å": 8.03, "neighbours": "4 As at 2.44 to 2.46 Å", "spin_on_each_atom": {"HSE06": 0.002, "DD-PBE0": 0.002, "r²SCAN": 0.002, "PBEsol": 0.003, "PBEsol on the mesh": 0.003}, "spin_in_its_sphere_in_HSE06": {"p": 0.001}, "isotropic_a_MHz": {"HSE06": 1.56, "DD-PBE0": 2.27, "r²SCAN": 2.25, "PBEsol": 2.92, "PBEsol on the mesh": 2.92}, "axial_b_MHz": {"HSE06": 0.07, "DD-PBE0": 0.1, "r²SCAN": 0.1, "PBEsol": 0.13, "PBEsol on the mesh": 0.13}, "principal_values_in_HSE06_MHz": [1.71, 1.49, 1.49], "axis_of_b_in_HSE06": "0.56 -0.56 0.61"}, {"nucleus": "⁷⁵As", "count": 12, "place_Å": "7.09 -1.42 -7.09", "from_the_nearest_atom_with_the_most_spin_Å": 10.13, "neighbours": "4 Ga at 2.45 to 2.46 Å", "spin_on_each_atom": {"HSE06": 0.001, "DD-PBE0": 0.002, "r²SCAN": 0.002, "PBEsol": 0.003, "PBEsol on the mesh": 0.003}, "isotropic_a_MHz": {"HSE06": 0.81, "DD-PBE0": 1.19, "r²SCAN": 1.23, "PBEsol": 1.62, "PBEsol on the mesh": 1.58}, "axial_b_MHz": {"HSE06": 0.07, "DD-PBE0": 0.1, "r²SCAN": 0.1, "PBEsol": 0.13, "PBEsol on the mesh": 0.13}, "principal_values_in_HSE06_MHz": [0.95, 0.75, 0.74], "axis_of_b_in_HSE06": "-0.65 0.38 0.65", "quadrupole_coupling_eQVzz/h_MHz": {"HSE06": -3.28, "DD-PBE0": -3.22, "r²SCAN": -3.27, "PBEsol": -3.17, "PBEsol on the mesh": -3.19}, "η_in_HSE06": 0.23}, {"nucleus": "⁶⁹Ga", "count": 12, "place_Å": "2.82 -2.82 5.66", "from_the_nearest_atom_with_the_most_spin_Å": 6.93, "neighbours": "4 As at 2.45 to 2.46 Å", "spin_on_each_atom": {"HSE06": 0.0, "DD-PBE0": 0.0, "r²SCAN": 0.0, "PBEsol": 0.0, "PBEsol on the mesh": 0.0}, "isotropic_a_MHz": {"HSE06": 0.5, "DD-PBE0": 0.7, "r²SCAN": 0.64, "PBEsol": 0.83, "PBEsol on the mesh": 0.82}, "axial_b_MHz": {"HSE06": 0.05, "DD-PBE0": 0.05, "r²SCAN": 0.05, "PBEsol": 0.04, "PBEsol on the mesh": 0.05}, "principal_values_in_HSE06_MHz": [0.59, 0.46, 0.45]}], "agreement_between_methods": {"about": "Each is against HSE06. The overlap is 1 − Σ|s − s′|/Σ(|s| + |s′|) over all atoms, and is 1 where their spins are the same. The counts and the mean are over the shells above that have a principal value of 5 MHz or more in HSE06, and the mean is of the changes' sizes, in the principal value whose axis lies nearest to that of HSE06's largest.", "DD-PBE0": {"overlap_of_the_atoms'_spins": 0.97, "shells_with_the_same_sign_of_a": "2 of 2", "same_strongest_shell": true, "mean_change_in_the_largest_principal_value_percent": 20}, "r²SCAN": {"overlap_of_the_atoms'_spins": 0.97, "shells_with_the_same_sign_of_a": "2 of 2", "same_strongest_shell": true, "mean_change_in_the_largest_principal_value_percent": 46}, "PBEsol": {"overlap_of_the_atoms'_spins": 0.93, "shells_with_the_same_sign_of_a": "2 of 2", "same_strongest_shell": true, "mean_change_in_the_largest_principal_value_percent": 35}}, "host_crystal": {"space_group": "F-43m", "primitive_cell_Å": ["2.8340 -2.8341 0.0000", "-2.8340 0.0000 -2.8340", "2.8340 2.8341 0.0000"], "supercell_matrix": [[3, 6, 3], [3, 0, 3], [3, 0, -3]], "nearest_image_Å": 17}, "run_times": ["a rough start in PBEsol or PBEsol+U, an HSE06 relaxation, and the couplings in HSE06 and then in the three other methods, and in PBEsol on a mesh, in VASP (216 atoms): 8,670 s on 32 vCPUs (AMD EPYC)."]}